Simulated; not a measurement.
{"step": "CH3CCH* → CH2CCH* + H*", "face": "IrSi(011)", "about": "Part of a network of reactions for the thermal atomic layer deposition of IrSi on itself. The slab was cut from the crystal at rev-vdW-DF2's lattice (a = 5.556, b = 3.295, c = 6.265 Å), and is 7.4 Å thick, with its lowest 50% of atoms held and Si outermost. In rev-vdW-DF2 it had the lowest surface energy, by only 1 to 3%, of 38 endings of 9 low-index faces that aren't polar, each in its smallest cell, at chemical potentials midway between those of the film's equilibria with its two neighbouring solids. In rev-vdW-DF2's tests of this slab with Cl, CO and an adatom, a finer k-mesh than the energies' moved an energy of adsorption by up to 0.03 eV (1.6%), and more held layers by 0.07 eV (4.1%), where the percentages are of those energies' mean size.", "method": "Plane-wave PAW DFT in our DFT code. rev-vdW-DF2 made the structures and vibrations, from starts that learned potentials proposed, and r²SCAN+rVV10, optB88-vdW and RPBE are single points on those structures. optB88-vdW is close kin to rev-vdW-DF2, so their agreement shows little, and RPBE has no dispersion, so it binds large fragments too weakly. A star marks what is adsorbed. Each fragment is alone in its cell on a clean face, where a film that grows is crowded and rough. Energies are electronic, with no zero-point energy unless they say so. The slab is Ir48Si48, with its lowest 48 atoms held, in a cell of 1.57 nm² by 25 Å, with a dipole correction. Its k-mesh is 2×2 shifted for structures and 2×2 shifted for energies, which are extrapolated from a Gaussian smearing of 0.2 eV. Each energy had a search for lower electronic states. rev-vdW-DF2's also tested for a magnet, and the other methods have spin only where it found one. Wavenumbers are with the slab held still, so by the reduced mass the stretch of a bond to one of its atoms is too low, by up to about half where that atom is much the lighter. Reactants and products are each at their lowest found, and apart, from runs that aren't among those timed here. Free molecules and solids were relaxed in rev-vdW-DF2 too, in cells and meshes of their own, and each method has one cutoff for them and the slab. Atoms count as bonded within 1.22 times the sum of their covalent radii plus 0.1 Å, and hollows of different stacking aren't told apart.", "search": "The learned potential PET-MAD began 18 scans and 40 guesses with the bonds half made, and refined the lowest, which it also tried at 24 other places. Another learned potential climbed from 32 copies of the lowest tops. DFT tried 3 of the lowest paths, and a lower one may exist. Moves between sites and conformers are taken to be faster than the step. One calculator jumped between all these structures, which is the likely cause of any warning on its trajectory's energy.", "known_errors": ["Against 15 barriers of small molecules on Ru, Rh, Ir and NiAl, derived from measurements (three are those of functionals that match molecular beams, one of them RPBE), the mean absolute error was 0.41 eV (46% of the mean size) in rev-vdW-DF2, 0.50 (55%) in r²SCAN+rVV10, 0.35 (39%) in optB88-vdW and 0.16 (18%) in RPBE. On average rev-vdW-DF2 put the 7 from the gas 0.56 eV (77%) too low, the 5 splittings on the surface 0.29 eV (31%) too low and the 3 recombinations 0.28 eV (22%) too high. In rev-vdW-DF2, 29 differences between them of over 0.2 eV (0.87 on average) were 58% off, and 86% had the right sign. So rev-vdW-DF2 missed our pass mark (0.2 eV and 25%, with differences under 50% off and 85% right in sign). RPBE met it. Trends between faces are barely tested. No measured case had a halogen, a precursor or a large ligand, or was on Mo or a silicide.", "A random 162 steps were searched again on PET-MAD alone, about three times as hard and from another seed. In rev-vdW-DF2 its top was over 0.1 eV lower (about 14% of a typical barrier) in 24, and that much higher in 11. Only 10 of the lower ones were converged saddles that lead to the products, and those were at most 0.5 eV lower.", "As a test of the program alone, VASP made r²SCAN+rVV10 single points on the same structures for 1099 steps of smaller fragments without spin. Its barriers differed from our DFT code's by a mean 0.004 eV (0.6% of their mean size), and by at most 0.03."], "outcome": "The top is a saddle that was converged on DFT's forces, with a negative curvature along its mode. DFT relaxations from its two sides gave the structures before and after it. Those could stop at 0.05 eV/Å, so either may be a shelf and no true minimum.", "top_above_the_reactants_eV": {"rev-vdW-DF2": 0.98, "r²SCAN+rVV10": 1.04, "optB88-vdW": 1.01, "RPBE": 1.12, "range": "0.14 eV, 13% of their mean size (0.06 eV without RPBE)"}, "top_above_the_free_molecule_eV": {"rev-vdW-DF2": -1.17, "r²SCAN+rVV10": -1.51, "optB88-vdW": -0.97, "RPBE": -0.18, "range": "1.33 eV, 139% of their mean size (0.54 eV without RPBE)", "signs": "agree"}, "reaction_energy_eV": {"rev-vdW-DF2": 0.43, "r²SCAN+rVV10": 0.23, "optB88-vdW": 0.62, "RPBE": 0.68, "range": "0.45 eV, 92% of their mean size (0.39 eV without RPBE)", "signs": "agree"}, "rates": {"about": "By transition-state theory, at kT/h over the highest in free energy of the top and the two sides, with no tunnelling, diffusion or count of equivalent paths. Where two fragments meet, a constant is per site, and is to be multiplied by both coverages. The adsorbate's atoms vibrate harmonically on a rigid slab, with imaginary modes and those under 50 cm⁻¹ raised to that, which understates the entropy of what is loosely bound.", "°C": [200, 300, 400], "forward": {"rev-vdW-DF2_zero_point_change_to_the_top_eV": -0.17, "rev-vdW-DF2_prefactor_over_the_top_at_300_°C_per_s": "2.4e+12", "log10_rate_constant_per_s": {"rev-vdW-DF2": [3.7, 5.3, 6.4], "r²SCAN+rVV10": [3.1, 4.8, 6.0], "optB88-vdW": [3.4, 5.0, 6.2], "RPBE": [2.2, 4.0, 5.3], "range": [1.5, 1.3, 1.1], "range_without_RPBE": [0.6, 0.5, 0.4]}}, "backward": {"rev-vdW-DF2_zero_point_change_to_the_top_eV": -0.06, "rev-vdW-DF2_prefactor_over_the_top_at_300_°C_per_s": "7.4e+12", "log10_rate_constant_per_s": {"rev-vdW-DF2": [7.6, 8.6, 9.2], "r²SCAN+rVV10": [4.9, 6.3, 7.3], "optB88-vdW": [9.3, 10.0, 10.4], "RPBE": [8.8, 9.6, 10.1], "range": [4.4, 3.7, 3.1], "range_without_RPBE": [4.4, 3.7, 3.1]}}, "from_the_gas": {"about": "Of an ideal gas that is trapped at every collision, and then either leaves or takes this step, on 15 sites a nm².", "collisions_per_site_and_s_at_10_Pa": [13000.0, 12000.0, 11000.0], "log10_chance_per_collision": {"rev-vdW-DF2": [0.0, 0.0, 0.0], "r²SCAN+rVV10": [0.0, 0.0, 0.0], "optB88-vdW": [0.0, 0.0, 0.0], "RPBE": [-2.6, -3.1, -3.3], "range": [2.6, 3.1, 3.3], "range_without_RPBE": [0.0, 0.0, 0.0]}}}, "in_rev-vdW-DF2": {"apart": {"CH3CCH*": "C to 1 Ir and 1 Si (×2)", "CH2CCH*": "C to 1 Ir and 1 Si (×2); C to 1 Ir", "H*": "H to 1 Ir"}, "along_the_path": {"before": {"eV_against_the_top_on_the_structures_mesh": -1.0, "parting_C4–H7_Å": 1.1, "bonded": "C to 1 Ir and 1 Si (×2)"}, "top": {"eV_against_the_top_on_the_structures_mesh": 0.0, "parting_C4–H7_Å": 1.65, "bonded": "C to 1 Ir and 1 Si; C to 1 Si; H to 1 Ir"}, "after": {"eV_against_the_top_on_the_structures_mesh": -0.51, "parting_C4–H7_Å": 3.33, "bonded": "C to 1 Ir and 1 Si; C to 1 Si; H to 1 Ir"}}, "at_the_top": {"bonds_to_the_slab_Å": {"C1–Si(s)": [1.89], "C1–Ir(s)": [2.23], "C3–Si(s)": [1.91], "H7–Ir(s)": [1.71]}, "own_bonds_Å": {"C1–H2": 1.1, "C1–C3": 1.44, "C3–C4": 1.41, "C4–H5": 1.1, "C4–H6": 1.09}, "bader_charge_e": -1.27, "bader_charges_e": {"C1": -0.76, "H2": 0.05, "C3": -0.61, "C4": -0.07, "H5": 0.04, "H6": 0.05, "H7": 0.01}, "work_function_eV": {"clean": 4.95, "with_it": 4.72}, "d_band_centre_of_the_bonded_atoms_when_clean_eV": -2.11, "largest_move_of_a_slab_atom_Å": 0.32, "wavenumbers_cm-1": "688i 167 296 325 402 436 501 565 661 822 853 866 958 1087 1169 1218 1368 1443 3000 3002 3100", "structure_Å": "C1 0.00 0.00 1.22; H2 -0.61 0.77 1.73; C3 -0.33 -1.38 1.50; C4 -1.49 -1.80 2.17; H5 -2.20 -1.07 2.58; H6 -1.53 -2.80 2.61; H7 -2.25 -2.46 0.87; Ir(s) -0.65 -0.52 -0.84; Si(s) 1.44 0.57 0.14; Si(s) 0.35 -2.59 0.18; Ir(s) -2.18 -3.02 -0.74"}}, "notes": ["No barrier was sought between the gas and its adsorbed state."], "run_times": ["a search for a fragment's poses with the learned potential PET-MAD (103 atoms): 500 s on 16 vCPUs (AMD EPYC).", "a search for a step's saddles with the learned potential PET-MAD (103 atoms): 428 s on 16 vCPUs (AMD EPYC).", "rev-vdW-DF2 search for a saddle and its ends in our DFT code, with the learned potential PET-MAD choosing the steps, 2 runs (103 atoms): 525 to 741 s each on 16 vCPUs (AMD EPYC).", "rev-vdW-DF2 relaxation of a slab in our DFT code (96 atoms): 55 s on 16 vCPUs (AMD EPYC).", "rev-vdW-DF2 single point on a slab in our DFT code, with a search for lower electronic states, 3 runs (96 to 103 atoms): 29 to 284 s each on 16 vCPUs (AMD EPYC).", "r²SCAN+rVV10 single point on a slab in our DFT code, with a search for lower electronic states, 2 runs (96 to 103 atoms): 116 to 154 s each on 16 vCPUs (AMD EPYC).", "optB88-vdW single point on a slab in our DFT code, with a search for lower electronic states, 2 runs (96 to 103 atoms): 31 to 58 s each on 16 vCPUs (AMD EPYC).", "RPBE single point on a slab in our DFT code, with a search for lower electronic states, 2 runs (96 to 103 atoms): 21 to 33 s each on 16 vCPUs (AMD EPYC).", "searches for saddles and their ends with a learned potential, and not DFT (103 atoms): 17 s on one shared H100.", "rev-vdW-DF2 force constants of an adsorbate by finite differences in our DFT code, 2 runs (103 atoms): 355 to 603 s each on 16 vCPUs (AMD EPYC)."]}